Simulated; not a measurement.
{"material": "amorphous Ge₆S₅₇Se₃₇", "family": "selector and phase-change alloys", "design": {"base": "S", "second": "Ge", "second_percent": 6, "third": "Se", "third_percent": 37, "fourth": null, "fourth_percent": 0}, "nominal_atomic_percent": {"Ge": 6.0, "S": 57.0, "Se": 37.0}, "method": "One cell of this glass, which learned potentials quenched from the melt and DFT then relaxed. One cell's values scatter about the glass's. The melts were cooled under a load, which was chosen to bring six trial glasses near their measured densities. So fast a quench leaves more disorder than a real glass has, and the composition may really crystallise or unmix. VASP then calculated the cells in r²SCAN+rVV10 at one k-point, without spin. A cell counts as relaxed if no force is over 0.15 eV/Å. A learned potential proposes how the ions follow a strain or a field, and directions in which it slides are pinned. That can leave one cell's modulus a fifth too high. The moduli are Voigt's averages, an upper bound. Neighbours are counted within 0.4 Å of the sum of their covalent radii but not across four-membered rings, and their means are over the atoms. The mean bond length averages each kind of bond's median. The formation energy is from the elements' crystals and molecules, whose runs had their own cutoff and k-meshes, with no correction. The electrons' responses are plain r²SCAN's. The spectrum is of independent electrons on a finer mesh, with the empty bands raised by HSE06's shift. Tauc's line is fitted where α is 100,000 to 400,000 per cm. The index is at 1550 nm, from that spectrum alone. The index leaves out the defects' absorption, below the Tauc gap or under 0.25 eV in r²SCAN. A nearly gapless cell's index can be a fifth from the others'.", "check_against_measurements": {"summary": "Against measurements on chalcogenide films and glasses, this method's mean error, and its root-mean-square error in a change, were: density 3% low and 4% (32 cases, and 1 with no value); Young's modulus 14% low and 20% (32 cases); index 7% high and 11% (18 cases); dielectric constant κ 4% high and 24% (8 cases, and 2 with no value); Tauc gap 22% low and 29% (27 cases). Over amorphous materials of all sorts, they were 1% high and 2% for 50 bond lengths, and 1% high and 13% for 53 coordination numbers. Between like materials the Tauc gap did no better than predicting no change. There were too few cases to judge dielectric constant κ. No formation energy or thermal conductivity was compared.", "properties": {"density": {"bar": "met", "least_change_taken_as_resolved": "10%"}, "Young's modulus": {"bar": "missed, with an error in a change of 20%, against a bar of 13% and 44% for predicting no change", "least_change_taken_as_resolved": "22%"}, "refractive index": {"bar": "missed, with an error in a change of 11%, against a bar of 3.5% and 22% for predicting no change", "least_change_taken_as_resolved": "13%"}, "mean bond length": {"bar": "missed, with an error in a change of 2.7% among films, against a bar of 2% and 22% for predicting no change", "least_change_taken_as_resolved": "4%"}, "mean coordination number": {"bar": "missed, with an error in a change of 13% (15% among films), against a bar of 10% and 69% for predicting no change", "least_change_taken_as_resolved": "17%"}}, "failed": {"Tauc gap, between like materials": "an error in a change of 29%, against a bar of 9% and 24% for predicting no change"}}, "atoms_in_the_cell": {"Ge": 6, "S": 57, "Se": 37}, "density_g_per_cm3": 2.95, "youngs_modulus_gpa": 7.867, "mean_coordination": 2.12, "mean_bond_length_angstrom": 2.2, "formation_energy_ev_per_atom": 0.043, "bulk_modulus_gpa": 8.807, "shear_modulus_gpa": 2.911, "failures": [], "structure_from_the_learned_potential": {"cubic_cell_side_angstrom": 14.291, "positions_angstrom": {"Ge": [[6.717, 1.526, 2.714], [2.518, 1.408, 11.036], [3.895, 0.444, 4.985], [12.946, 4.336, 6.259], [13.803, 10.398, 8.707], [13.206, 7.094, 8.22]], "S": [[13.931, 13.474, 2.676], [7.021, 10.637, 3.868], [6.276, 5.503, 5.903], [1.766, 1.006, 4.733], [11.319, 4.529, 0.99], [10.64, 0.378, 3.898], [3.578, 6.654, 12.351], [14.267, 8.802, 7.243], [2.481, 9.495, 4.698], [7.354, 7.061, 3.206], [10.636, 5.593, 13.654], [11.36, 7.471, 13.848], [1.25, 11.421, 11.488], [14.028, 4.847, 3.164], [0.525, 12.68, 12.846], [13.826, 10.222, 3.58], [4.876, 1.311, 13.744], [9.807, 2.527, 12.722], [4.129, 12.868, 9.499], [0.624, 12.371, 6.134], [2.873, 1.415, 13.478], [8.878, 7.106, 8.216], [8.971, 10.212, 13.357], [9.758, 5.619, 9.377], [4.28, 5.553, 6.218], [2.654, 7.495, 13.939], [0.275, 5.433, 8.878], [10.385, 10.273, 11.872], [1.257, 3.652, 2.509], [8.212, 0.461, 1.354], [4.863, 2.149, 6.128], [0.205, 4.269, 13.806], [6.106, 13.376, 6.65], [0.481, 1.533, 8.246], [11.924, 2.771, 7.508], [12.011, 6.328, 6.458], [13.154, 13.442, 6.209], [11.73, 11.708, 12.561], [1.55, 12.065, 0.336], [11.727, 11.985, 6.304], [4.156, 12.886, 6.234], [1.615, 10.195, 3.033], [13.916, 5.782, 12.536], [1.508, 13.651, 1.518], [0.275, 1.625, 11.46], [12.701, 3.609, 4.129], [10.336, 9.243, 4.578], [3.674, 13.753, 11.321], [13.47, 7.33, 13.784], [8.783, 0.086, 4.733], [7.223, 10.87, 12.475], [7.87, 1.89, 4.637], [12.628, 12.699, 1.452], [10.677, 8.015, 3.01], [2.435, 1.169, 8.623], [3.505, 6.047, 4.326], [10.577, 13.347, 12.815]], "Se": [[4.51, 10.11, 1.303], [12.124, 7.777, 10.144], [6.801, 7.579, 5.265], [12.819, 10.326, 1.715], [1.826, 7.341, 4.851], [7.466, 4.594, 0.786], [5.831, 0.984, 7.75], [5.747, 3.623, 2.073], [9.379, 6.228, 3.365], [12.692, 3.075, 0.04], [7.004, 13.046, 12.343], [13.771, 0.371, 9.842], [2.385, 3.145, 4.334], [4.041, 7.735, 1.361], [10.058, 1.44, 1.978], [5.014, 14.184, 2.969], [6.762, 10.366, 1.599], [3.388, 4.433, 12.877], [9.158, 11.043, 3.879], [8.695, 3.813, 8.765], [6.501, 7.794, 10.842], [7.679, 2.43, 12.101], [8.347, 8.7, 9.55], [10.159, 14.106, 10.768], [6.971, 4.544, 12.802], [1.207, 12.025, 8.243], [3.722, 7.949, 8.361], [9.857, 3.1, 6.82], [4.948, 10.945, 10.074], [3.578, 3.547, 10.686], [11.606, 11.336, 8.422], [5.534, 13.54, 14.235], [5.358, 6.466, 9.407], [0.93, 4.572, 6.942], [13.896, 9.595, 10.928], [11.04, 1.972, 11.001], [3.158, 9.325, 10.103]]}}, "structure_relaxed_by_dft": {"cubic_cell_side_angstrom": 14.291, "positions_angstrom": {"Ge": [[7.047, 1.858, 2.628], [2.304, 2.709, 11.248], [4.848, 0.1, 5.379], [13.137, 3.874, 6.508], [13.216, 10.368, 8.253], [12.727, 6.952, 7.882]], "S": [[14.148, 14.12, 1.931], [7.359, 11.29, 4.077], [5.718, 5.98, 4.992], [2.818, 1.049, 5.696], [11.379, 4.743, 0.704], [10.766, 0.243, 3.437], [4.862, 6.759, 13.699], [13.433, 8.737, 6.738], [1.677, 9.144, 4.538], [7.678, 7.666, 2.86], [11.015, 6.412, 13.768], [11.891, 7.948, 0.355], [0.707, 11.032, 11.704], [14.282, 3.767, 3.227], [1.309, 12.659, 12.546], [13.688, 11.224, 3.521], [4.541, 1.826, 13.726], [9.872, 1.967, 12.591], [3.555, 11.73, 10.209], [0.82, 12.283, 6.184], [2.552, 1.614, 13.211], [8.41, 6.46, 7.407], [7.502, 10.14, 13.003], [9.416, 5.467, 8.885], [3.749, 6.186, 5.103], [3.639, 8.351, 14.177], [14.217, 5.681, 8.989], [9.29, 9.592, 12.218], [1.66, 2.654, 2.894], [8.374, 0.866, 1.092], [6.482, 0.754, 6.793], [0.335, 4.723, 14.013], [5.949, 11.838, 7.191], [1.59, 0.91, 8.533], [12.275, 2.38, 7.955], [11.864, 5.698, 6.239], [13.773, 13.821, 6.247], [10.784, 10.729, 13.196], [1.792, 11.953, 0.319], [11.952, 12.932, 6.032], [4.313, 12.266, 6.028], [1.345, 10.5, 3.097], [0.012, 6.44, 12.827], [2.015, 13.531, 1.446], [0.083, 2.464, 10.972], [13.093, 2.732, 4.557], [10.28, 9.487, 5.283], [3.457, 12.939, 11.74], [14.033, 7.959, 14.053], [9.037, 0.46, 4.667], [6.624, 11.551, 11.749], [8.344, 2.353, 4.411], [13.075, 13.12, 0.683], [10.973, 8.441, 3.678], [3.271, 1.661, 9.489], [2.864, 6.265, 3.144], [10.057, 12.596, 13.131]], "Se": [[5.179, 11.151, 1.428], [11.28, 7.718, 9.608], [6.613, 8.04, 4.749], [12.508, 11.015, 1.762], [0.991, 7.124, 3.881], [7.901, 4.749, 0.748], [5.981, 13.637, 8.444], [6.05, 3.918, 1.912], [9.57, 6.725, 3.452], [12.765, 3.582, 13.749], [6.989, 13.612, 12.411], [0.264, 0.376, 10.191], [2.985, 2.988, 4.668], [4.239, 9.008, 1.895], [10.326, 1.608, 1.798], [5.369, 0.222, 3.08], [7.453, 11.093, 1.813], [3.577, 4.994, 13.802], [9.493, 11.406, 4.494], [8.91, 3.337, 8.902], [5.711, 6.311, 9.763], [7.735, 2.457, 12.089], [7.021, 7.784, 8.539], [9.972, 13.178, 10.964], [7.498, 4.693, 12.728], [0.988, 11.564, 8.295], [2.923, 7.81, 7.958], [10.196, 2.287, 7.233], [4.259, 9.638, 10.787], [3.099, 4.927, 11.425], [11.463, 11.979, 7.988], [5.427, 14.157, 14.173], [3.951, 5.71, 8.314], [0.946, 4.622, 7.329], [12.751, 9.412, 10.373], [10.965, 1.027, 10.957], [2.378, 8.419, 10.135]]}}, "run_times": ["melt and quench on a learned NEP in LAMMPS, and an anneal on PET-MAD-S 1.6, 6 runs (100 atoms): 1,109 to 1,261 s each on 4 vCPUs (AMD EPYC).", "r²SCAN+rVV10 relaxation in VASP, 6 runs (100 atoms): 770 to 5,862 s each on 16 vCPUs (AMD EPYC, Intel Xeon).", "r²SCAN response to a field in VASP, 4 runs (100 atoms): 2,533 to 3,601 s each on 16 vCPUs (AMD EPYC).", "r²SCAN+rVV10 force constants in VASP, 4 runs (100 atoms): 433 to 800 s each on 16 vCPUs (AMD EPYC, Intel Xeon).", "r²SCAN+rVV10 elastic constants in VASP, 5 runs (100 atoms): 1,065 to 1,497 s each on 16 vCPUs (AMD EPYC, Intel Xeon).", "HSE06 levels in VASP, 4 runs (100 atoms): 178 to 251 s each on 16 vCPUs (AMD EPYC, Intel Xeon).", "r²SCAN optical spectrum in VASP, 4 runs (100 atoms): 477 to 992 s each on 16 vCPUs (AMD EPYC, Intel Xeon).", "r²SCAN+rVV10 elastic constants in VASP, with no result: 1,386 s on 16 vCPUs (Intel Xeon)."]}